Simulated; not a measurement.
{"formula": "Ca3Al2O6", "space_group": "I4/mmm", "property": "point defect", "of": {"defect": "Ca on Al's site"}, "method": {"name": "HSE06 supercell at one k-point, with the atoms held where r²SCAN left them after a search in PBEsol, and corrected for its size", "program": "VASP 6.6.1, with our DFT code for the band gap and the permittivities, and pydefect 0.10.1 for the correction", "known_error": "This sort of defect wasn't checked systematically, but donors' levels deeper than 0.1 eV were 0.3 eV from measured ones on average, and anion vacancies' 0.5 eV; it binds localised holes less deeply than our study in r²SCAN, by up to 2 eV in the widest gaps."}, "notes": ["Charges from +1 to −1 were calculated, in a supercell of 99 atoms whose images lie 11.0 Å apart. There, at one mean-value k-point, away from Γ, VASP relaxed ten defect structures with PBEsol, and then, with r²SCAN, the best at each charge that the defect held. A relaxation stops, often at its first step in the second functional, once it is predicted to gain under 4 meV more in the first or 8 meV in the second, and that gain is counted. One that runs out of steps may have up to 50 meV left. The size correction (after Kumagai and Oba) uses a static permittivity of 12.1 to 17.3 by axis.", "This Ca has no valence electron left to give once the defect's charge is −1, so at +1 the further holes are on the host's atoms. Only the nearest neighbours are listed, so longer bonds may be left out.", "The remaining notes are on the crystal's structure and ground state.", "The gap in r²SCAN is typically 20 to 30% too narrow, by our tests."], "caution": "Some of these results are doubtful; see the notes after them.", "structure": {"cell": {"a": 3.655, "c": 18.892}, "sites": [["Ca", "2a", 0, 0, 0], ["Ca", "4e", 0, 0, 0.1829], ["Al", "4e", 0, 0, 0.3975], ["O", "4e", 0, 0, 0.3031], ["O", "8g", 0, 0.5, 0.0832]], "relaxed_in": "r²SCAN", "starting_structure": "a calculated one from the Open Quantum Materials Database"}, "values": {"host_band_gap_eV": 4.21, "stable_charges": null, "transition_levels": [{"charges": "+1/-1", "above_valence_band_eV": null, "below_conduction_band_eV": null}]}, "ground_state": {"method": "r²SCAN", "program": "our DFT code", "energy_above_hull_meV_per_atom": 42, "magnetic_order": "none"}, "notes_on_the_results": {"notes": ["VASP then ran HSE06 on three of the defect's structures and on the perfect cell, with the atoms held. Those are the states that were stable in r²SCAN or might become so, and the hybrid hasn't tested any other charge. The valence-band top is the perfect cell's highest level, moved by r²SCAN's step from its k-point to the true top, and the gap of 4.2 eV is HSE06's by our DFT code.", "As the Fermi level rises through the gap, the defect's charge seems to go from +1 to −1. (+1/−1) isn't settled: at a charge of 0, the study in r²SCAN, with self-interaction taken out, traps its hole, and the hybrid binds it less than that study does, and by under 0.6 eV if at all, on a structure from that study. Whatever that state's energy, the charges +1 and −1 cross 0.34 eV above the valence-band top and 3.86 eV below the conduction-band bottom, so the acceptor level is at least that deep. The charge of +1 may not be stable at all, since the state at a charge of 0 may lie lower.", "Counting from the valence-band top, the study from r²SCAN's energies, in the same gap, has (0/−1) at 0.81 eV. That study's energy at a charge of 0 isn't plain r²SCAN's, whose self-interaction tends to spread a carrier. The trapped hole's energy is taken from its orbital, as calculated in the same structure without that carrier.", "At a charge of −1, it has 5 O at 2.14 Å, where Al had 5 O at 1.78 to 1.86 Å, and lies 0.3 Å off the site. At a charge of +1, it has 5 O at 2.12 to 2.26 Å, where Al had 5 O at 1.78 to 1.86 Å, and lies 0.3 Å off the site, and one O atom has moved 2.3 Å off its site, and two O have formed a bond of 1.50 Å.", "At a charge of +1, HSE06 leaves a force of 0.8 eV/Å, net of any in the perfect cell, on an atom, so that state might gain up to some tenths of an eV by relaxing. With self-interaction taken out, the study in r²SCAN traps a hole 0.81 eV from the valence-band top, at a charge of 0. Methods can differ by half an eV or more on such a carrier, even on one structure.", "These further numbers aren't settled. A state at a charge of 0 isn't counted, since a carrier is bound less than in r²SCAN with its self-interaction taken out. If it is counted, then by HSE06's own states, at +1, 0 and −1, the metastable (0/−1) lies 0.26 eV above the valence-band top.", "No starting structure put a second hole into the first one's distortion, so a state with two may lie lower than any here, which would deepen its level or add one.", "HSE06 often makes so wide a gap too narrow, by a few tenths of an eV or, in the widest, by over 2 eV, so levels may lie further from one edge or both than is given, and one just inside the true gap may be missed."]}, "run_times": {"this_property": ["Our DFT code, r²SCAN single point (11 atoms, 100 k-points): 6 s on 4 vCPUs (Intel Xeon Platinum 8488C).", "Our DFT code, HSE06 single point with band energies (11 atoms, 49 k-points, bands at 1 k-point): 10 s on 16 vCPUs (AMD EPYC).", "Our DFT code, r²SCAN single point with band energies (11 atoms, 144 k-points, bands at 4 k-points): 5 s on 4 vCPUs (Intel Xeon 6975P-C).", "Our DFT code, r²SCAN DFPT Γ-point phonons, permittivity and Born charges with their ground state (11 atoms, 100 k-points, further k-points of its own for the field's response): 15 s on 16 vCPUs (AMD EPYC).", "pydefect, finite-size charge corrections, 19 runs: 2 to 4 s each on 4 vCPUs, summing to 48 s.", "Its runs, timed or not, include those on the perfect crystal, and the semilocal search for the defect's structures."]}}